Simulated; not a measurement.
{"property": "core-level binding energies and their shifts (XPS)", "surface": "bare β-Ga₂O₃(010)", "species": "H2O2 (hydrogen peroxide), after a reaction on the surface. It is split into O2 (bonded to the surface's Ga) and 2 × H (bonded to the surface's O). Within the adsorbate 2 O–H bonds opened.", "structure_from": "r²SCAN+rVV10 in our DFT code relaxed it, after a search with a learned potential. That search was for the whole adsorbate and met this product on the way, so other products may lie lower, and the barrier to it wasn't calculated. In that functional it lies at -3.40 eV from the clean slab and the free adsorbate.", "series": ["Core levels of the products of the adsorption of oxidants on bare β-Ga₂O₃(010), changing the oxidant", "Core levels of the products of the adsorption of H2O2 on bare oxides, changing the oxide", "Core levels of the products of the adsorption of H2O2 on β-Ga₂O₃(010), changing how the surface is ended"], "slab": "The slab was cut from the bulk crystal, with 6 planes, of which the lowest 2 are held. Its back is bare and relaxed. Here its cell has 48 Ga, 74 O and 2 H in all, on 1.37 nm², which makes 0.73 of the added species per nm². The clean face is metastable, as a rearranged form of a slab of 120 atoms lies about 1.2 eV lower in r²SCAN+rVV10.", "definition": "A binding energy is the energy that takes one electron out of that atom's core shell, with the other electrons relaxed and the nuclei held, as in the main line of an X-ray photoelectron spectrum (XPS). It counts from the clean face's vacuum level, with the substrate's own lines held where they are on the clean face, as spectra are aligned in practice. A measured spectrum counts from the sample's Fermi level, and so lies several eV lower, so it's the distances between the lines here, the substrate's included, that compare with one. A shift is this line less the other, so that a positive one is a higher binding energy. Its initial-state part is the change in the depth of the shell's Kohn–Sham level without a hole, and its final-state part is the rest, which is negative where the hole is better screened. Satellites, multiplets and vibrations are left out.", "method": "Plane-wave PAW DFT in VASP 6.6.1, in r²SCAN, HSE06 and PBEsol, all on that one structure, with a cutoff of 450 eV, real-space projectors, Gaussian smearing of 0.05 eV, the Γ point, and the Coulomb kernel cut off across the vacuum. The PAW files are Ga_d, O and H. Each energy is the difference of two self-consistent total energies, with and without the hole (ΔSCF). The hole is spherical and has no spin, and the rest of the core is frozen. The runs have no spin. The electron leaves the slab. Our own classical correction turns the thin slab, with a hole in every cell, into a thick solid with one hole. It treats the hole as a charge in a layered dielectric (after Komsa and Pasquarello, Phys. Rev. Lett. 110, 095505, 2013), whose permittivity is the slab's own answer to a field in r²SCAN. With a hole the bands' fillings are held, with few or no empty bands, so VASP's warnings of too few bands and of their order are expected. The energy is minimised until a step gains under 3 meV, or for at most 16 steps (twice, if those still gain over 30), in PBEsol from the ground state's orbitals, and then in each other functional from the last one's. That aims at the state which grows out of the ground state, though where the hole pulls an empty level down, electrons can drift into it. Charges are Bader's, from critic2, and count the hole's own. They're only a rough guide to a shift, since a hole makes its atom's basin swell, and the border between two atoms of one element moves easily. So a species' gain of Bader electrons overstates what the hole draws from the slab, most of all where its atom is bonded to the surface. A bond here is a distance within about 0.4 Å of the sum of two covalent radii.", "scale": "The calculation gives only differences, so each functional is made to match one measured line of each element, which no shift depends on: O 1s at 539.9 eV in H2O gas (as given by Ozaki et al., 2016); Ga 2p3/2 at 1116.4 eV from the Fermi level in gallium (as given by the X-Ray Data Booklet), with HSE06 made to match r²SCAN on GaMe3 gas instead. ", "known_errors": "Our lab check was on OH, water and small molecules on oxides, half of them on TiO₂. r²SCAN missed 14 measured shifts between two lines of one element in one sample by 0.30 eV on average, or 11% of their mean size (HSE06 by 0.31 eV and PBEsol by 0.29 eV), and by 1.1 at most, and had the right sign in 14 of the 14 of 0.2 eV or more. It missed 4 distances between lines of unlike elements by 0.34 eV on average, or 0.16% (HSE06 by 0.26 eV and PBEsol by 0.53 eV), and by 0.5 at most. That met our own marks. It had no case like this one, with such a species on this sort of substrate, so these values' errors may be larger. The scale of Ga is set in a metallic crystal, and carries over to other materials less well. On such scales r²SCAN's binding energies of gases were off from measurements by -0.1 to +0.1 eV for Sn, -1.2 to -0.3 eV for Ti, -1.1 to -0.3 eV for Cr, +0.3 to +0.4 eV for Fe and +0.2 to +0.9 eV for Co (at most 0.3%), and no other element was tested. A distance between such a line and another element's has that error too, and shifts between like compounds should be surer. On the molecules by which we chose the PAW files, r²SCAN's shifts differed on average from those of all-electron PySCF, whose whole core relaxes, by 0.03 eV for O (2%; 8 molecules; 0.05 eV in the final-state part alone) and 0.04 eV for Ga (2%; 4 molecules; 0.29 eV in the final-state part alone). In tests on a few insulators and semiconductors, a line moved by 0.03 eV on average and 0.16 at most with the holes twice as far apart, at the same coverage (21 holes, in PBEsol); by 0.03 eV on average and 0.10 at most with a thicker slab (9 holes, in PBEsol); by 0.01 eV on average and 0.08 at most with a finer k-mesh (15 holes, in PBEsol); by 0.03 eV on average and 0.13 at most with a cutoff of 600 eV and exact projectors (9 holes, in r²SCAN). Between our thin slabs of one compound, the distance of the substrate's own lines from each other varies by up to about 0.4 eV (0.7 in SrTiO₃). No shift of a surface species from a free molecule was checked against measurements, and such a one also has the error of the face's vacuum level. The lines are for this coverage, and include the field of the species in the other cells. In three PBEsol tests outside metals, a quarter of the coverage moved a line by 0.14 to 0.37 eV, or 14 to 27% of the species' change to the vacuum level. A line also depends on its structure: bonds 0.02 Å shorter moved one molecule's Hf 4f by 0.22 eV.", "substrate": {"about": "Its own lines are of a hole on one atom near the clean slab's middle, which is only 4 Å under its outermost atoms, moved by their initial-state shifts to the mean of that element's atoms there.", "binding_energy_eV": {"Ga 2p3/2": {"r²SCAN": 1123.11, "HSE06": 1123.21, "PBEsol": 1122.89}, "O 1s": {"r²SCAN": 536.34, "HSE06": 536.29, "PBEsol": 536.42}}, "standard_deviation_of_those_atoms'_levels_in_r²SCAN_eV": {"Ga": 0.11, "O": 0.21}, "electronic_permittivity_in_the_slab's_middle_in_r²SCAN": 3.9, "change_of_the_vacuum_level_from_the_clean_face's_in_r²SCAN_eV": 0.14}, "lines": [{"line": "O 1s", "atom": "O1", "which_is": "O in O2, bonded to O, and to Ga of the surface", "atoms_like_it_with_itself": 2, "bond_lengths_ang": {"O": [1.49], "surface Ga": [1.87]}, "hydrogen_bonds": ["accepted from O, 1.86 Å from the H"], "height_over_the_clean_face's_outermost_heavy_atom_ang": 1.3, "doubt": "Its energy was slow to settle, probably as electrons drifted into a level that the hole pulls down. So every functional's value may include some or all of that transfer, and a measured line may be split, or lie higher. ", "binding_energy_eV": {"r²SCAN": 537.58, "HSE06": 537.58, "PBEsol": 537.74}, "shifts": [{"from": "the substrate's own line", "eV": {"r²SCAN": 1.24, "HSE06": 1.29, "PBEsol": 1.32}, "initial-state_part_in_r²SCAN_eV": 0.92, "final-state_part_in_r²SCAN_eV": 0.32}, {"from": "free H2O2's O bonded to H and O", "eV": {"r²SCAN": -3.3, "HSE06": -3.31, "PBEsol": -3.23}, "initial-state_part_in_r²SCAN_eV": -0.25, "final-state_part_in_r²SCAN_eV": -3.05}], "in_r²SCAN": {"bader_charge_without_and_with_the_hole_e": [-0.65, -0.36], "species'_gain_of_bader_electrons_with_the_hole": 0.43, "correction_for_the_hole's_images_already_included_eV": 2.27}}, {"line": "Ga 2p3/2", "atom": "Ga2", "which_is": "surface Ga bonded to 3 O, and to O of the species", "atoms_like_it_with_itself": 2, "bond_lengths_ang": {"O": [1.84, 1.87, 1.88], "species O": [1.87]}, "height_over_the_clean_face's_outermost_heavy_atom_ang": 0.0, "binding_energy_eV": {"r²SCAN": 1123.41, "HSE06": 1123.53, "PBEsol": 1123.21}, "shifts": [{"from": "the substrate's own line", "eV": {"r²SCAN": 0.3, "HSE06": 0.31, "PBEsol": 0.32}, "initial-state_part_in_r²SCAN_eV": 0.23, "final-state_part_in_r²SCAN_eV": 0.07}], "in_r²SCAN": {"bader_charge_without_and_with_the_hole_e": [1.88, 2.24], "correction_for_the_hole's_images_already_included_eV": 2.15}}, {"line": "O 1s", "atom": "O3", "which_is": "surface O bonded to H and 2 Ga", "atoms_like_it_with_itself": 2, "bond_lengths_ang": {"H": [0.98], "Ga": [1.88, 1.94]}, "hydrogen_bonds": ["donated to O, 1.86 Å from the H"], "height_over_the_clean_face's_outermost_heavy_atom_ang": -0.1, "binding_energy_eV": {"r²SCAN": 537.69, "HSE06": 537.67, "PBEsol": 537.68}, "shifts": [{"from": "the substrate's own line", "eV": {"r²SCAN": 1.35, "HSE06": 1.38, "PBEsol": 1.26}, "initial-state_part_in_r²SCAN_eV": 0.62, "final-state_part_in_r²SCAN_eV": 0.73}], "in_r²SCAN": {"bader_charge_without_and_with_the_hole_e": [-1.28, null], "correction_for_the_hole's_images_already_included_eV": 2.15}}], "agreement_of_the_functionals": {"shifts_whose_sign_they_agree_on": 4, "shifts_whose_sign_they_disagree_on": 0, "their_mean_span": "0.08 eV, or 5% of the shifts' mean size"}, "clean_face's_top_atoms'_binding_energies_in_r²SCAN_eV": ["O bonded to 2 Ga, 0.0 Å deep: 535.48", "Ga bonded to 3 O, 0.4 Å deep: 1123.61", "O bonded to 3 Ga, 0.0 Å deep: 536.66", "Ga bonded to 4 O, 0.4 Å deep: 1123.31", "Ga bonded to 6 O, 1.5 Å deep: 1123.10", "O bonded to 4 Ga, 1.7 Å deep: 536.50", "Ga bonded to 4 O, 1.5 Å deep: 1122.93", "O bonded to 3 Ga, 1.7 Å deep: 536.18"], "structure": {"about": "In Å, with z along the outward normal. The atoms with lines are numbered, and the rest of the species and the slab's nearest atoms follow.", "cell_ang": [[11.595, 0.0, 0.0], [-2.913, 11.854, 0.0], [0.0, 0.0, 20.0]], "atoms": ["O1 0.00 0.00 0.00", "Ga2 0.64 -1.14 -1.34", "O3 -0.89 -2.23 -1.43", "O -1.49 -0.12 0.00", "H -1.41 -1.84 -0.69", "O 2.10 -2.25 -1.40", "H -0.08 1.73 -0.69", "O 0.73 -0.07 -2.86", "Ga -2.13 1.02 -1.34", "Ga -2.11 -1.99 -2.93", "O -0.60 2.11 -1.43", "O -3.56 -2.39 -1.35", "O -2.28 -3.98 -3.03", "O -2.21 -0.05 -2.86", "O 0.75 -4.04 -3.09", "O -0.88 -1.97 -4.41", "Ga 0.71 -1.06 -4.44", "Ga -0.75 -5.08 -2.81", "Ga 2.04 -4.10 -1.73", "O 2.07 2.27 -1.35", "O -3.59 2.13 -1.40", "Ga 3.65 -1.88 -2.77", "Ga 0.62 1.87 -2.93", "O 3.45 0.06 -2.87", "Ga -3.67 -4.23 -1.73"]}, "run_times": ["the ground state of a slab in VASP, in PBEsol and then r²SCAN and then HSE06, with its answer to a field (124 atoms): 3,036 s on 16 vCPUs (AMD EPYC).", "a core hole of a slab in VASP, in PBEsol and then r²SCAN and then HSE06, 3 runs (124 atoms): 1,390 to 2,876 s each on 16 vCPUs (AMD EPYC)."]}